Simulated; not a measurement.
{"material": "amorphous Al₈₀La₁₅Ca₅ oxide", "family": "silicate glasses and oxynitrides", "design": {"base": "Al", "second": "La", "second_percent": 15, "third": "Ca", "third_percent": 5, "fourth": null, "fourth_percent": 0, "nitrogen": 0}, "nominal_atomic_percent": {"Al": 32.32, "Ca": 2.02, "La": 6.06, "O": 59.6}, "method": "The learned potential PET-MAD-S 1.6 cooled 6 melts of about 99 atoms (starting temperature 3200 to 3400 K) at 70 to 76 K/ps, with its pressure corrected to DFT's, to 45% of their starting temperature, and then to 300 K in a few ps. r²SCAN+rVV10 then relaxed each glass's atoms and volume at 0 K. Springs kept the hot anions from pairing. So fast a quench leaves more disorder than a real glass has, and the composition may really crystallise or unmix. VASP then calculated the cells in r²SCAN+rVV10 at one k-point, without spin. A cell counts as relaxed if no force is over 0.15 eV/Å. A learned potential proposes how the ions follow a strain or a field, and directions in which it slides are pinned. That can leave one cell's modulus a fifth too high. The moduli are Voigt's averages, an upper bound. Neighbours are counted within 1.32 times the cation's usual distance to its three nearest anions, and their means are over the cations. The mean bond length averages each kind of bond's median. The formation energy is from the elements' crystals and molecules, whose runs had their own cutoff and k-meshes, with no correction. ε∞ and the Born charges are plain r²SCAN's. The spectrum is VASP's r²SCAN+U, with a U of 3 eV on La's 4f shell, in Dudarev's form. It is of independent electrons on a 2×2×2 mesh, with the empty bands raised by HSE06's shift from r²SCAN+U's levels. Tauc's line is fitted where α is 30,000 to 200,000 per cm, and no gap is given where it ends well below the cells' lowest transitions. The index is at 633 nm, from ε∞ in a finite field, with that spectrum's dispersion.", "check_against_measurements": {"summary": "Against measurements on dense films and bulk glasses of oxides and oxynitrides, this method's mean error, and its root-mean-square error in a change, were: density 1% low and 5% (45 cases); Young's modulus 18% low and 21% (29 cases); index 1% high and 3% (34 cases); dielectric constant κ 3% low and 37% (76 cases); Tauc gap 13% low and 23% (31 cases, and 1 with no value). Over amorphous materials of all sorts, they were 1% high and 2% for 50 bond lengths, and 1% high and 13% for 53 coordination numbers. No formation energy or thermal conductivity was compared. Those cases had no U on La, so the Tauc gap and the index with it haven't been compared with measurements.", "properties": {"density": {"bar": "met", "least_change_taken_as_resolved": "12%"}, "Young's modulus": {"bar": "missed, with an error in a change of 21% (23% among films), against a bar of 11% and 64% for predicting no change", "least_change_taken_as_resolved": "26%"}, "refractive index": {"bar": "missed, with an error in a change of 4.1% among films, against a bar of 3.5% and 19% for predicting no change", "least_change_taken_as_resolved": "7%"}, "dielectric constant κ": {"bar": "missed, with an error in a change of 37% (45% among films), against a bar of 15% and 90% for predicting no change", "least_change_taken_as_resolved": "45%"}, "Tauc gap": {"bar": "missed, with an error in a change of 23%, against a bar of 9% and 39% for predicting no change", "least_change_taken_as_resolved": "26%"}, "mean bond length": {"bar": "missed, with an error in a change of 2.7% among films, against a bar of 2% and 22% for predicting no change", "least_change_taken_as_resolved": "4%"}, "mean coordination number": {"bar": "missed, with an error in a change of 13% (15% among films), against a bar of 10% and 69% for predicting no change", "least_change_taken_as_resolved": "17%"}}}, "density_g_per_cm3": {"mean": 3.803, "standard_error": 0.045, "cells": 6}, "youngs_modulus_gpa": {"mean": 127.248, "standard_error": 6.705, "cells": 6}, "refractive_index": {"mean": 1.752, "standard_error": 0.012, "cells": 4}, "static_dielectric_constant": {"mean": 11.693, "standard_error": 0.583, "cells": 4}, "tauc_gap_ev": {"mean": 5.828, "standard_error": 0.046, "cells": 4}, "mean_coordination": {"mean": 4.962, "standard_error": 0.069, "cells": 6}, "mean_bond_length_angstrom": {"mean": 1.993, "standard_error": 0.007, "cells": 6}, "formation_energy_ev_per_atom": {"mean": -3.327, "standard_error": 0.005, "cells": 6}, "reuss_lower_bound_on_youngs_modulus_gpa": 118.361, "neighbours": {"Al": {"O": {"number": 4.448, "median_distance_angstrom": 1.79}}, "Ca": {"O": {"number": 6.25, "median_distance_angstrom": 2.392}}, "La": {"O": {"number": 7.278, "median_distance_angstrom": 2.541}}, "O": {"Al": {"number": 2.412, "median_distance_angstrom": 1.79}, "Ca": {"number": 0.212, "median_distance_angstrom": 2.392}, "La": {"number": 0.74, "median_distance_angstrom": 2.541}}}, "spectrum": {"note": "Near and below the gap it includes the defect states that so fast a quench leaves.", "photon_energy_ev": [4.8, 5.3, 5.8, 6.3, 6.8, 7.3, 7.8, 8.3, 8.8], "epsilon_2": [0.0, 0.004, 0.034, 0.137, 0.367, 0.757, 1.263, 1.971, 2.486]}, "notes_on_the_results": {"remarks": ["HSE06's highest filled and lowest empty levels at Γ, which may be a defect's, lie 5.44, 5.29, 4.90, 5.30 eV apart in the cells. It puts the six levels on each side of the gap 1.16 eV further apart, on average, than r²SCAN+U does.", "Tauc's line is fitted to the cells' mean r²SCAN+U spectrum of independent electrons, raised by that much, where α is 30,000 to 200,000 cm⁻¹. α first reaches 10,000 cm⁻¹ at 6.10 eV and 100,000 cm⁻¹ at 7.15 eV.", "The cells' own indices are 1.729, 1.735, 1.769, 1.775, and those cells' mean density is 3.809 g/cm³."]}, "run_times": ["melt and quench on the learned potential PET-MAD-S 1.6 (with VASP's single points, to correct its pressure), 6 runs (99 atoms): 4,922 to 5,041 s each on 4 vCPUs (AMD EPYC).", "r²SCAN+rVV10 relaxation in VASP, 6 runs (99 atoms): 237 to 470 s each on 16 vCPUs (AMD EPYC, Intel Xeon).", "r²SCAN response to a field in VASP, 4 runs (99 atoms): 970 to 1,777 s each on 16 vCPUs (AMD EPYC, Intel Xeon).", "r²SCAN+rVV10 force constants in VASP, 4 runs (99 atoms): 566 to 675 s each on 16 vCPUs (AMD EPYC, Intel Xeon).", "r²SCAN+rVV10 elastic constants in VASP, 6 runs (99 atoms): 755 to 1,412 s each on 16 vCPUs (AMD EPYC, Intel Xeon).", "HSE06 levels in VASP, 4 runs (99 atoms): 205 to 262 s each on 16 vCPUs (AMD EPYC).", "r²SCAN+U levels in VASP, 4 runs (99 atoms): 139 to 189 s each on 4 vCPUs (AMD EPYC).", "r²SCAN+U optical spectrum in VASP, 4 runs (99 atoms): 419 to 557 s each on 16 vCPUs (AMD EPYC, Intel Xeon)."]}